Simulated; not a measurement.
{"formula": "Ca2CeZrAs4", "space_group": "P2/m", "property": "Bader charges", "method": {"name": "r²SCAN, with Bader's analysis of the density", "program": "our DFT code", "known_error": "In our tests on over 100 crystals, our DFT code's and VASP's mean charges of an element differed by 0.01 e in the median, and by about 0.3 e at most, in perchlorates, where our DFT code's match a calculation with all the electrons."}, "notes": ["A Bader charge is not an oxidation state: in a salt it's usually smaller, and in an alloy it also counts how the atoms share the space.", "Our own script averages the atoms' charges, and gives any maximum of the density on a bond between two like atoms of a non-metal or metalloid to those atoms.", "The remaining notes are on the crystal's structure and ground state.", "r²SCAN leaves the 4f electron of trivalent Ce at the Fermi level, which can make an insulator a metal. A partly filled 4f shell has several states in r²SCAN, and a calculation can end in one that is up to 0.1 eV per atom above the lowest."], "caution": "The crystal's structure or ground state is in some doubt; see the notes after the results.", "structure": {"cell": {"a": 7.114, "b": 4.108, "c": 7.194, "beta": 109.05}, "sites": [["Ca", "1a", 0, 0, 0], ["Ca", "1e", 0.5, 0.5, 0], ["Ce", "1f", 0, 0.5, 0.5], ["Zr", "1g", 0.5, 0, 0.5], ["As", "2m", 0.2556, 0, 0.7316], ["As", "2n", 0.2674, 0.5, 0.2728]], "relaxed_in": "r²SCAN", "starting_structure": "a calculated one from the Alexandria database"}, "values": {"mean_charges_e": {"Ca": 1.43, "Ce": 1.64, "Zr": 1.85, "As": -1.59}, "mean_basin_volumes_Å3": {"Ca": 14.1, "Ce": 19.9, "Zr": 15.0, "As": 33.9}}, "ground_state": {"method": "r²SCAN", "program": "our DFT code", "energy_above_hull_meV_per_atom": 13, "magnetic_order": "none"}, "notes_on_the_results": {"notes": ["The remaining notes are on the crystal's structure and ground state.", "In r²SCAN, a gap as narrow as this crystal's is often half the real one, or less.", "Its Ce comes out tetravalent, with no moment, which is doubtful in a compound without N, O, F or Cl: in our tests Ce was trivalent in all 30 such compounds that had a gap and a measured structure, though most of their formulas ask for that. So the real crystal, if it exists, may have moments on Ce, and then a narrower gap or none, whatever the method's usual error."]}, "run_times": {"this_property": ["Our DFT code, r²SCAN single point with Bader charges (8 atoms, 210 k-points): 37 s on 4 vCPUs (Intel Xeon)."]}}